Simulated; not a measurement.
{"formula": "K3Mn2F7", "space_group": "I4/mmm", "property": "magnetic ground state among collinear orders", "method": {"name": "r²SCAN+U (U = 1.7 eV on Mn)", "program": "dft", "known_error": "On oxides and halides with a U in our tests, it told rightly whether a magnet has a net moment or is an antiferromagnet in 158 of 184, missed measured ordered moments by 0.3 μB on average, and gave an order to 10 of 11 that really have none. Its competing phases and elements may have used one too. Put on one zero, their energies agreed within 0.13 meV per atom in nine of ten, but about one magnetic run in fifty ended in another state."}, "notes": ["The moments are spins alone, and a site's is that within a sphere whose radius is about 0.4 of its atom's shortest bond.", "A label such as F2 counts that element's sites, in the structure's order.", "In our tests on five chlorides and bromides, the gap in r²SCAN with a U was up to 1.5 eV too narrow. We have tested no fluoride, whose gap may be several eV too narrow."], "caution": "Some of these results are doubtful; see the notes after them.", "structure": {"cell": {"a": 4.189, "c": 21.516}, "sites": [["K", "2a", 0, 0, 0], ["K", "4e", 0, 0, 0.1849], ["Mn", "4e", 0, 0, 0.4017], ["F", "2b", 0, 0, 0.5], ["F", "4e", 0, 0, 0.3046], ["F", "8g", 0, 0.5, 0.0962]], "relaxed_in": "r²SCAN+U (U = 1.7 eV on Mn)", "starting_structure": "a calculated one from the Materials Project"}, "values": {"magnetic_order": "antiferromagnetic", "kind_of_order_is_decided_in_this_method": true, "net_moment_μB_per_formula_unit": 0.0, "site_moments_μB": {"Mn": [4.22, -4.22], "F2": [0.03, -0.03]}, "list_of_orders": [{"order": "the ground state's order (spins opposed in all of the Mn–Mn pairs at 4.19 Å, all at 4.23 Å and half at 7.17 Å)", "energy_meV_per_magnetic_atom": -28}, {"order": "spins opposed in all of the Mn–Mn pairs at 4.19 Å, none at 4.23 Å and half at 7.17 Å", "energy_meV_per_magnetic_atom": -24}, {"order": "spins opposed in half of the Mn–Mn pairs at 4.19 Å, all at 4.23 Å and half at 7.17 Å", "energy_meV_per_magnetic_atom": -17.4}, {"order": "spins opposed in half of the Mn–Mn pairs at 4.19 Å, none at 4.23 Å and half at 7.17 Å", "energy_meV_per_magnetic_atom": -12.3}, {"order": "parallel spins", "energy_meV_per_magnetic_atom": 0}]}, "measured": ["The measured magnetic order is antiferromagnetic, at low temperature (quoted by Uijen and de Wijn, Journal of Magnetism and Magnetic Materials, 1980).", "A real order can be non-collinear, or repeat over a longer distance than any of the few arrangements that are calculated."], "ground_state": {"method": "r²SCAN+U", "program": "dft", "energy_above_hull_meV_per_atom": 0}, "notes_on_the_results": {"notes": ["By their coarse meshes of k-points, the list's energies can be several meV off.", "Spins are opposed in all of the Mn–Mn pairs at 4.19 Å and in all at 4.23 Å. The pairs that F bridges at over 140° are Mn–F–Mn at 4.19 Å (178°) and 4.23 Å (180°), all opposed.", "This is the lowest state found from eight collinear starts. The list's distances and energies, per Mn, are from rougher runs with fewer k-points, on the structure relaxed from parallel spins. With the full k-points, and relaxed only where that promised a gain, this state lies 28 meV per Mn below parallel spins. Relaxing this order promised next to no gain, so its structure is the one to which the parallel start relaxed. The list leaves out further states, from −5.5 up."]}}